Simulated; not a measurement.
{"formula": "AgGa5S8", "space_group": "P-42m", "property": "quasiparticle band gap", "method": {"name": "G₀W₀ from r²SCAN with the DFT code's correction for the incomplete basis, without phonons or spin–orbit coupling, but for the values that name the coupling", "program": "The DFT code, with the basis correction from", "known_error": "In our tests on 29 compounds of Ag, G₀W₀ from r²SCAN with the basis correction and the self-energy's diagonal alone missed 16 measured band gaps by 0.2 eV on average (by 7% in the median) and by 0.4 at worst, and was too wide in 4 and too narrow in 12. It lay from 0.27 eV below to 0.70 eV above the 13 measured optical gaps, which excitons can lower, and differed from them by 9% in the median. Spin–orbit coupling was included in those tests."}, "notes": ["For the gap with spin–orbit coupling, each band edge is moved as the coupling moves it in r²SCAN.", "Excitons absorb light below this gap: by some tens of meV in a covalent semiconductor, by up to several tenths of an eV in an oxide, and by 1 to 4 eV where molecular ions or separate groups, such as NO₂⁻ or VO₄³⁻, hold them."], "structure": {"cell": {"a": 5.202, "c": 11.288}, "sites": [["Ag", "1a", 0, 0, 0], ["Ga", "1b", 0.5, 0.5, 0.5], ["Ga", "4m", 0, 0.5, 0.2602], ["S", "4n", 0.2391, 0.2391, 0.3892], ["S", "4n", 0.2624, 0.2624, 0.854]], "relaxed_in": "r²SCAN", "starting_structure": "a calculated one, made by putting other elements into a structure from the Materials Project or the Crystallography Open Database and relaxing it with the learned potential PET-OMat"}, "values": {"band_gap_eV": 2.81, "gap_type": "indirect", "valence_top_at": "A", "conduction_bottom_at": "Γ", "least_direct_gap_eV": 3.05, "least_direct_gap_at": "Γ", "numerical_error_eV": 0.26, "quasiparticle_weight_at_valence_top": 0.77, "quasiparticle_weight_at_conduction_bottom": 0.8, "gap_between_the_same_states_in_r²SCAN_eV": 1.66, "gap_between_the_same_states_with_bare_exchange_eV": 8.9, "band_gap_with_spin_orbit_eV": 2.79, "least_direct_gap_with_spin_orbit_eV": 3.04}, "ground_state": {"method": "r²SCAN", "program": "dft", "energy_above_hull_meV_per_atom": 6, "band_gap_eV": 1.66, "magnetic_order": "none"}, "notes_on_the_results": {"notes": ["On 16 k-points, with the screening and the empty bands cut off at 100 eV, G₀W₀'s gap is an unconverged 2.60 eV between the final edge states. Extrapolating the mesh, from 8 and 16 points, changes that by +0.06 eV. The DFT code's own correction for the incomplete basis, taken from two further runs on that finer mesh, one without it and one with it and with the program's own choice of bands and screening cutoff, changes it by +0.14 eV. An edge lies between the mesh's points, where the correction is interpolated. The numerical error is about ±0.26 eV, mostly from the basis. The basis's share of that error isn't measured for this crystal, but is taken as 40% of the correction, and at least 0.25 eV.", "The compact d levels of Ag converge very slowly with the basis in GW, so where they form a band edge, the gap rests on the DFT code's correction for that basis, and may be off by a few tenths of an eV.", "Spin–orbit coupling changes r²SCAN's gap by under 0.02 eV.", "As is usual, this G₀W₀ takes only the self-energy's diagonal, and linearises the quasiparticle equation. The weights Z are from the runs without the basis correction.", "The DFT code gives the quasiparticle levels and their correction for the basis, and our own scripts extrapolate them in k-points and interpolate them onto a denser mesh of k-points."]}, "run_times": {"this_property": ["G₀W₀@r²SCAN quasiparticle energies with their ground state, 2 runs (14 atoms, 760 bands, 100 eV screening cutoff): 34 s (8 k-points) and 1.8 min (16 k-points) on 4 vCPUs (Intel Xeon).", "r²SCAN single point with band energies (14 atoms, 32 k-points, bands at 3 k-points): 14 s on 4 vCPUs (Intel Xeon).", "G₀W₀@r²SCAN quasiparticle energies without the basis correction, with their ground state (14 atoms, 16 k-points, 760 bands, 100 eV screening cutoff): 93 s on 4 vCPUs (Intel Xeon).", "G₀W₀@r²SCAN quasiparticle energies with the basis correction, with their ground state (14 atoms, 16 k-points, 454 bands, 101 eV screening cutoff): 1.8 min on 4 vCPUs (Intel Xeon).", "r²SCAN+SOC single point with band energies (14 atoms, 32 k-points, with a search for the band edges over many further k-points): 26 s on 16 vCPUs (Intel Xeon).", "Together these used 31 vCPU-minutes."]}}